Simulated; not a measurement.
{"formula": "Mg2Pd3Zn2", "space_group": "Cmmm", "property": "optical response and colour of a metal", "method": {"name": "r²SCAN", "program": "dft", "known_error": "In our tests on 21 metals, its reflectance near 633 nm missed the measured one by 4 percentage points in the median, but by 19 to 28 in copper, TiN and AuAl₂, and in an earlier test by 38 in VN."}, "notes": ["The spectrum is that of independent particles, without local fields or spin–orbit coupling. The free electrons' damping isn't calculated, but taken as 0.1 eV. The transitions between bands are smeared by 0.1 eV, and their lifetimes, which would smooth peaks and dips, are left out.", "A reflectance is a flat surface's at normal incidence, and the colour is that of its mirror reflection in daylight. They and ε are means over polarisations. The film is free-standing and has that mean ε, and the sunlight is AM1.5G. The sphere is far smaller than the wavelength, and a value for a range is a mean over photon energy.", "The lowest plasmon is taken as the first energy at which ε₁ rises through zero with an ε₂ under 2, or under 5 if that zero is sharp."], "values": {"unscreened_plasma_energy_of_free_electrons_eV": 6.55, "least_unscreened_plasma_energy_over_polarisations_eV": 5.9, "polarisation_of_plasmon_and_onset": "along b", "lowest_plasmon_eV": null, "interband_onset_eV": null, "reflectance_percent": {"450 nm": 54, "550 nm": 66, "633 nm": 72, "650 nm": 73}, "permittivity_at_633_nm": {"ε1": -12, "ε2": 11}, "interband_ε2": {"0.5 eV": 74, "0.75 eV": 45, "1 eV": 24, "1.25 eV": 16, "1.5 eV": 13, "2 eV": 9.9, "3 eV": 7.9, "5 eV": 5.0}, "plasmonic_quality_−ε1/ε2_at_633_nm": 1.1, "colour_CIELAB": {"L*": 85, "a*": 1, "b*": 11, "C*": 11}, "sunlight_absorbed_by_an_opaque_piece_percent": 27, "daylight_through_a_10_nm_film_percent": 38, "width_of_hyperbolic_range_eV": 0.0, "absorption_of_a_small_sphere_in_water_um2_per_um3": {"400 to 700 nm": 26, "700 to 1350 nm": 3.5}, "mean_interband_ε2_from_800_to_2500_nm": 31}, "structure": {"cell": {"a": 2.944, "b": 24.69, "c": 2.984}, "sites": [["Mg", "4i", 0, 0.071, 0], ["Pd", "2c", 0.5, 0, 0.5], ["Pd", "4j", 0, 0.357, 0.5], ["Zn", "4i", 0, 0.2065, 0]], "relaxed_in": "r²SCAN", "starting_structure": "a calculated one from the Alexandria database"}, "ground_state": {"method": "r²SCAN", "program": "dft", "energy_above_hull_meV_per_atom": 82, "magnetic_order": "none"}, "notes_on_the_results": {"notes": ["The free electrons' plasma energy is 6.55 eV (6.2 along a, 7.5 along b and 5.9 along c). The plasmon is given for light polarised along b, where the crystal conducts best. That polarisation's ε₁ first rises through zero at 7.60 eV, but with an ε₂ of 2.3 that is too damped to count as a plasmon. With such a loss a zero counts only if its width is under a fifth of its energy, and this one's width is more than that energy. That polarisation has no plasmon up to 24 eV.", "For light polarised along b, the ε₂ of the transitions between bands is already over 1 at 0.3 eV, the lowest energy that is looked at, so no onset is given.", "At 633 nm, by axis, ε is −7.7 + 9.8i along a, −17 + 6.7i along b and −12 + 16i along c. Depending on the polarisation, it reflects 63% along a, 85% along b and 68% along c, a contrast of 22 points.", "The absorption of a small sphere of it in water has no strong, clear peak between 0.5 and 5 eV, but rises to 96 μm² per μm³ by 5 eV. The sphere's plasmon needs ε₁ near −3.5 and a small ε₂.", "From 7.27 eV to 8 eV, the highest that is looked at, ε₁ is negative for one polarisation and positive for another. But to count as hyperbolic it has to be larger in size than ε₂ in both, and no such range is 0.05 eV wide. Within that stretch it comes nearest at 7.72 eV, where ε is −0.32 + 2.7i along a, 0.03 + 2.3i along b and 0.35 + 2.4i along c."]}, "run_times": {"this_property": ["r²SCAN single point with independent-particle optics (7 atoms, 675 k-points, 100 bands, k·p interpolation between the k-points): 88 s on 4 vCPUs (AMD EPYC)."]}}